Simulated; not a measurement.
{"formula": "AgIrSbO6", "space_group": "P-31c", "property": "surface energy and work function", "of": {"face": "(0 0 0 1)", "terminations": ["Ag, with 3 O at 1.32 Å beneath it as cut", "3 O, with IrSb at 1.07 Å beneath it as cut"]}, "method": {"name": "r²SCAN on a slab", "program": "dft", "known_error": "In our r²SCAN tests on four faces of Fe and Ni, work functions were 0.25 to 1.0 eV too low, and Fe's mean surface energy matched measurement; other magnets' are untested."}, "notes": ["The slab was started in the crystal's magnetic order, and no other was tried at the face.", "The surface stress is rough: in our test on one face of a metal, it went from 0.8 to 1.9 N/m with the mesh and the thickness.", "The moments are sizes, for each element's outermost atoms, however deep those lie. Each is within a sphere whose radius is about 0.4 of its atom's shortest bond, so a change in that bond at the face changes the value by that alone.", "The cut breaks 12.6 Ag–O (2.34 to 2.37 Å) bonds per nm², for the two new faces together.", "The slab's two sides differ, so its energy and stress are their means, and any pair of numbers is in the order of the terminations.", "The slab is bare and stoichiometric. A learned potential (PET-OMat) chose its cut and starting positions, from which r²SCAN relaxed it, with its middle held. A reconstruction may have been missed, and no other thickness was tried.", "The values leave out spin–orbit coupling.", "The remaining notes are on the crystal's structure and ground state.", "A non-collinear magnetic order, of which none was calculated, may be lower.", "Without a U, r²SCAN can turn an insulating oxide or halide with moments into a metal.", "The magnetic orders were compared without spin–orbit coupling, which is strong on Ir, and can change which is lowest.", "r²SCAN can give a metal moments that are too large, or that the real one lacks, and can choose the wrong order."], "caution": "The crystal's structure or ground state is in some doubt; see the notes after the results.", "values": {"mean_surface_energy_J_per_m2": 0.5, "work_function_eV": [4.86, 7.92], "mean_tensile_surface_stress_averaged_over_directions_N_per_m": -1.0, "outer_atoms_move_out_from_slab_middle_A": [{"Ag": -0.46}, {"O": -0.07}], "moment_within_spheres_of_topmost_atoms_μB": [{"Ir": 0.74}, {"Ir": 0.9}], "their_moment_within_spheres_in_the_crystal_μB": [{"Ir": 0.83}, {"Ir": 0.83}]}, "structure": {"cell": {"a": 5.246, "c": 9.572}, "sites": [["Ag", "2b", 0, 0, 0], ["Ir", "2c", "1/3", "2/3", 0.25], ["Sb", "2d", "2/3", "1/3", 0.25], ["O", "12i", 0.0092, 0.3754, 0.1381]], "relaxed_in": "r²SCAN", "starting_structure": "a calculated one from the Alexandria database", "slab": {"atoms": 72, "thickness_A": 19.1, "surface_cell": {"a": 5.25, "b": 9.08, "gamma": 90.0}}}, "ground_state": {"method": "r²SCAN", "program": "dft", "energy_above_hull_meV_per_atom": 74, "magnetic_order": "antiferromagnetic"}, "notes_on_the_results": {"notes": ["Another cut of this face gives 0.43 J/m².", "The remaining notes are on the crystal's structure and ground state.", "In its magnetic order, a distortion strains the crystal by up to 0.3% and shifts atoms by up to 0.02 Å, which is averaged out in the structure that is given."]}, "run_times": {"this_property": ["The learned potential PET-OMat, first guess at the structure, which DFT may not use (36 atoms): 12 s on 4 vCPUs (AMD EPYC).", "The learned potential PET-OMat, screening and relaxations of candidate slabs, 4 runs: from 99 s (at most 96 atoms, 1 face) to 6.8 min (at most 144 atoms, 5 faces) on 16 vCPUs (Intel Xeon), summing to 13 min.", "r²SCAN relaxation in a fixed cell, 5 runs (72 atoms, spin-polarised, cell with vacuum): from 5.1 min (28 k-points, 5 steps) to 9.3 min (28 k-points, 7 steps) on 16 vCPUs (Intel Xeon), summing to 37 min.", "r²SCAN single point, 8 runs (spin-polarised): from 89 s (36 atoms, 550 k-points) to 14 min (72 atoms, 66 k-points, cell with vacuum) on 16 vCPUs, summing to 65 min.", "Together these used 31 vCPU-hours.", "These runs were for 5 cuts of its faces together."]}}